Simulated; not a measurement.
{"formula": "Ta4Co5As5", "space_group": "I-4", "property": "point defect", "of": {"defect": "N on As's site", "site": ["As", "8g", 0.0946, 0.2124, 0.7512]}, "method": {"name": "r²SCAN supercell at one k-point, searched from several starting structures in PBEsol, corrected for its size, and set against HSE06's band edges", "program": "VASP 6.6.1, with our DFT code for the band edges and the permittivity, our DFT code for the search for higher spins, and pydefect 0.10.1 for the correction"}, "notes": ["N₂ is taken as no richer than at 1000 K and 1 bar, and all else is at 0 K.", "The remaining notes are on the crystal's structure and ground state.", "The gap in r²SCAN is typically 20 to 30% too narrow, by our tests."], "caution": "Some of these results are doubtful; see the notes after them.", "structure": {"cell": {"a": 8.854, "c": 5.656}, "sites": [["Ta", "8g", 0.0979, 0.2003, 0.2517], ["Co", "2a", 0, 0, 0], ["Co", "8g", 0.1061, 0.7095, 0.4876], ["As", "2c", 0, 0.5, 0.25], ["As", "8g", 0.0946, 0.2124, 0.7512]], "relaxed_in": "r²SCAN", "starting_structure": "a calculated one from the Open Quantum Materials Database"}, "values": {"host_band_gap_eV": 1.89, "stable_charges": null, "transition_levels": [{"charges": "+3/+2", "above_valence_band_eV": null, "below_conduction_band_eV": null}, {"charges": "+2/+1", "above_valence_band_eV": null, "below_conduction_band_eV": null}, {"charges": "+1/0", "above_valence_band_eV": 0.78, "below_conduction_band_eV": 1.11}, {"charges": "0/-2", "above_valence_band_eV": 1.28, "below_conduction_band_eV": 0.6}], "formation_energy_with_fermi_level_at_valence_band_top_eV": {"+3": 3.08, "+2": null, "+1": 4.52, "0": 5.29, "-1": 6.61, "-2": 7.86, "-3": 9.87, "-4": 11.74}, "formation_energy_with_fermi_level_in_mid_gap_eV": null, "growth_for_these_energies": {"favours_the_defect": "most", "chemical_potentials_from_elements_at_0_K_eV": {"N": -1.69, "As": -0.42}, "in_equilibrium_with": ["elemental Co", "solid CoAs₂ from the Materials Project", "solid TaN from the Materials Project"]}, "unpaired_electrons": {"+3": 3, "+2": 2, "+1": 1, "0": 0, "-2": 0}}, "ground_state": {"method": "r²SCAN", "program": "our DFT code", "energy_above_hull_meV_per_atom": 0, "magnetic_order": "none"}, "notes_on_the_results": {"notes": ["Charges from +4 to −4 were calculated, in a supercell of 56 atoms whose images lie 10.5 Å apart. There, at one mean-value k-point, away from Γ, VASP relaxed 41 defect structures with PBEsol, and then, with r²SCAN, the best at each charge that the defect held. A relaxation stops, often at its first step in the second functional, once it is predicted to gain under 4 meV more in the first or 8 meV in the second, and that gain is counted. One that runs out of steps may have up to 50 meV left. The size correction (after Kumagai and Oba) uses a static permittivity of 25. Of two sites it is on the one that is lowest at a charge of 0, by 0.02 eV in PBEsol. Its other charges were started only there, and on another site its levels may differ.", "Aligned by the mean electrostatic potential, HSE06's valence-band top lies 0.51 eV below r²SCAN's, and its conduction-band bottom 0.03 eV above r²SCAN's, whose gap is 1.34 eV with the supercell's settings. These values leave out spin–orbit coupling, which narrows the ground state's gap by 0.02 eV. Unless it is said below, a deep level stays put while those edges move, so its depth changes by that edge's shift.", "The level (0/−2) takes more than one electron at once, but there the charge −1 lies 0.03 eV higher, so near that a negative U isn't shown.", "At a charge of 0, it has 2 Co at 2.10 to 2.21 Å and 5 Ta at 2.39 to 2.85 Å, where As had 4 Co at 2.39 to 2.49 Å and 5 Ta at 2.80 to 2.90 Å (of which 2 Co are now 2.67 to 2.73 Å away), and lies 0.5 Å off the site. At a charge of +1, with one unpaired electron and 61% of the atoms' spin on one Co, it has 3 Co at 2.08 to 2.51 Å and 5 Ta at 2.45 to 2.82 Å, where As had 4 Co at 2.39 to 2.49 Å and 5 Ta at 2.80 to 2.90 Å (of which 1 Co is now 2.65 Å away), and lies 0.4 Å off the site. At a charge of −2, it has 3 Co at 1.98 to 2.54 Å and 2 Ta at 2.03 to 2.08 Å, where As had 4 Co at 2.39 to 2.49 Å and 5 Ta at 2.80 to 2.90 Å (of which 3 Ta are now 3.35 to 3.73 Å away and 1 Co is now 3.72 Å away), and lies 1.2 Å off the site. At a charge of +3, with three unpaired electrons and 69% of the atoms' spin on two Co, it has 3 Co at 1.86 to 2.07 Å and 2 Ta at 2.16 to 2.30 Å, where As had 4 Co at 2.39 to 2.49 Å and 5 Ta at 2.80 to 2.90 Å (of which 3 Ta are now 3.25 to 3.47 Å away and 1 Co is now 3.68 Å away), and lies 0.9 Å off the site, and one Co atom has moved 1.2 Å off its site. At a charge of +4, with two unpaired electrons and 66% of the atoms' spin on three Co, it has 3 Co at 1.94 to 2.22 Å and 2 Ta at 2.15 to 2.27 Å, where As had 4 Co at 2.39 to 2.49 Å and 5 Ta at 2.80 to 2.90 Å (of which 3 Ta are now 3.23 to 3.49 Å away and 1 Co is now 3.70 Å away), and lies 0.9 Å off the site, and one Co atom has moved 0.7 Å towards the defect's site.", "At a charge of −4 it or the atoms near it can rearrange, but the best such structure that was found seems to miss being stable by 0.11 eV (which isn't settled) where it comes nearest: it has 1 Co at 1.91 Å and 3 Ta at 2.04 to 2.09 Å, where As had 4 Co at 2.39 to 2.49 Å and 5 Ta at 2.80 to 2.90 Å (of which 2 Ta are now 3.61 to 3.67 Å away and 3 Co are now 3.22 to 3.31 Å away), and lies 1.4 Å off the site, and one Co atom has moved 0.9 Å away from the defect's site.", "Where a closed shell's last filled and first empty orbitals lay close in energy and were at least partly localised, our DFT code relaxed it in r²SCAN both without spin and as a triplet. For the charge of +4, where they lay 0.39 eV apart, the triplet was then relaxed in VASP too, and there it lies 0.56 eV lower than the closed shell, and so takes its place. The same test on that triplet gave a quintet, which was then relaxed in VASP too, and there it lies no higher or lower than the triplet. So the spin at +4 is unsure in r²SCAN. No state with opposed spins and no net moment was sought.", "The following capture's numbers are only for information, and aren't settled, since the energy of one of its two charges isn't. At a charge of +3 the defect can capture an electron from the conduction-band bottom, which frees 1.10 eV. Its luminescence isn't settled, since with the atoms held the charge of +2 came out below its relaxed state, so these numbers are only for information. The relaxation is −0.05 eV within the cell, and 0.00 eV with the correction for its size, which would put the emission's peak at 1.11 eV. This capture is at the level (+3/+2), 0.78 eV above the valence-band top and 1.10 eV below the conduction-band bottom. That isn't among the levels above, since the state at a charge of +2 seems to miss being stable by 0.06 eV (which isn't settled) where it comes nearest. In that state, with two unpaired electrons and 63% of the atoms' spin on two Co, it has 4 Co at 2.07 to 2.54 Å and 5 Ta at 2.46 to 2.85 Å, where As had 4 Co at 2.39 to 2.49 Å and 5 Ta at 2.80 to 2.90 Å, and lies 0.4 Å off the site.", "This method gives each carrier all of its band edge's move from r²SCAN to HSE06, or none of it, though a carrier may really take a part. Carriers that several atoms near the defect share are given none, which may leave the calculated state too low at a charge of +4, +3, +2 and +1. Carriers in a wide orbital are given all of it, which raises the calculated state by 0.1 eV at a charge of −4, and may be too much. So the energy at a charge of +4 turns on that, and isn't settled. That leaves the list of stable charges and the level (+4/+3) unsettled.", "At a charge of +4 the last hole lies on the host, is repelled by the defect, and is bound by less than the valence-band top moves from r²SCAN to HSE06, so that charge isn't counted. At a charge of +2 the search missed a lower structure, that of the next charge, so its energy and levels aren't settled. That charge may be the lowest in mid-gap, so the energy there isn't settled. Whether a charge more positive than +3 is stable isn't known, since that turns on an energy that this method can't give.", "These numbers aren't settled, and are only for information. The charges that came out stable are +4, +3, +1, 0 and −2. With the Fermi level at the valence-band top, the formation energy came out at 2.63 eV at a charge of +4 and 3.85 eV at +2. Counted from the valence-band top, the runs put the level (+4/+3) at 0.45 eV and the level (+3/+1) at 0.72 eV. In mid-gap the formation energy came out at 5.29 eV.", "At a charge of −3, where it isn't stable, the last carriers may be the band's own, which only so small a cell holds near the defect. Each charge's spin was chosen at a k-point that splits degenerate levels, and in PBEsol unless another came close there or a triplet was run as above, so a higher one may be the true one. An electron that might trap itself beside it wasn't sought. Only the nearest neighbours are listed, so longer bonds may be left out. HSE06 may make the gap of a non-magnetic compound of Co far too wide, as it does pyrite's by over 1 eV, so levels may lie nearer one edge or both than is given. The edges' error also passes into the formation energies of charged states, and of those with a shallow or localised carrier."], "on_the_method": {"known_error": "This sort of defect wasn't checked systematically, but donors' levels deeper than 0.1 eV were 0.4 eV from measured ones on average, and anion vacancies' 0.6 eV; formation energies were 0.5 eV off for Schottky and Frenkel pairs, nearly all in halides, and a like calculation of neutral oxygen vacancies was 0.8 eV off."}}, "run_times": {"this_property": ["Our DFT code, r²SCAN single point (14 atoms, 45 k-points): 15 s on 4 vCPUs (AMD EPYC).", "Our DFT code, HSE06 single point with band energies (14 atoms, 81 k-points, bands at 7 k-points): 3.9 min on 16 vCPUs (AMD EPYC).", "Our DFT code, r²SCAN single point with band energies (14 atoms, 5×5×5 k-mesh, bands at 4 k-points): 26 s on 4 vCPUs (AMD EPYC).", "Our DFT code, r²SCAN DFPT Γ-point phonons, permittivity and Born charges with their ground state (14 atoms, 96 k-points, further k-points of its own for the field's response): 77 s on 16 vCPUs (AMD EPYC).", "pydefect, finite-size charge corrections, 56 runs: 1 to 6 s each on 4 vCPUs, summing to 2.5 min.", "Our DFT code, r²SCAN relaxation of a supercell's atoms, to compare its spins, 4 runs (56 atoms, 1 k-point): from 36 s (1 step) to 19 min (spin-polarised, 15 steps) on 4 vCPUs (Intel Xeon), summing to 26 min.", "Its runs, timed or not, include those on the perfect crystal, and any on an element, but not those behind its hull of competing phases."]}}